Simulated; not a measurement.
{"formula": "Ti12PdAl3", "space_group": "P4/mmm", "property": "Bader charges", "method": {"name": "r²SCAN, with Bader's analysis of the density", "program": "our DFT code", "known_error": "In our tests on over 100 crystals, our DFT code's and VASP's mean charges of an element differed by 0.01 e in the median, and by about 0.3 e at most, in perchlorates, where our DFT code's match a calculation with all the electrons."}, "notes": ["Sites are numbered by element in the order of the structure's list, and are given only where an element's atoms differ by 0.05 e or more.", "A Bader charge is not an oxidation state: in a salt it's usually smaller, and in an alloy it also counts how the atoms share the space.", "Our own script averages the atoms' charges, and gives any maximum of the density on a bond between two like atoms of a non-metal or metalloid to those atoms.", "Electrons between the atoms, as in an electride, count as an atom's unless the density has a maximum there."], "caution": "The crystal's structure or ground state is in some doubt; see the notes after the results.", "structure": {"cell": {"a": 4.027, "c": 16.27}, "sites": [["Ti", "1a", 0, 0, 0], ["Ti", "1b", 0, 0, 0.5], ["Ti", "2g", 0, 0, 0.2483], ["Ti", "4i", 0, 0.5, 0.1262], ["Ti", "4i", 0, 0.5, 0.3755], ["Pd", "1c", 0.5, 0.5, 0], ["Al", "1d", 0.5, 0.5, 0.5], ["Al", "2h", 0.5, 0.5, 0.2492]], "relaxed_in": "r²SCAN", "starting_structure": "a calculated one from the Alexandria database"}, "values": {"mean_charges_e": {"Ti": 0.53, "Pd": -2.25, "Al": -1.37}, "charges_of_unlike_sites_e": {"Ti1": 0.76, "Ti2": 0.45, "Ti3": 0.48, "Ti4": 0.6, "Ti5": 0.45}, "mean_basin_volumes_Å3": {"Ti": 14.3, "Pd": 26.0, "Al": 22.2}}, "ground_state": {"method": "r²SCAN", "program": "our DFT code", "energy_above_hull_meV_per_atom": 52, "magnetic_order": "antiferromagnetic", "kind_of_order_is_decided_in_this_method": false}, "notes_on_the_results": {"notes": ["The remaining notes are on the crystal's structure and ground state.", "The magnetic order is undecided, since the lowest states are too close to rank with confidence. DFT often gives a metal weak moments that the real one lacks, so this one's may not be real."]}, "run_times": {"this_property": ["Our DFT code, r²SCAN single point with Bader charges (16 atoms, 864 k-points, spin-polarised): 4.1 min on 16 vCPUs (Intel Xeon)."]}}